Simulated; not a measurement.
{"formula": "EuSiTeO6", "space_group": "P312", "property": "Mössbauer parameters", "of": {"nucleus": "151Eu"}, "method": {"name": "r²SCAN", "program": "dft", "known_error": "In our tests its isomer shifts missed 26 measured ones by 1.3 mm/s on average, of a range of 14."}, "notes": ["The parameters are for atoms at rest. Velocities are for the γ ray of 21.54 keV. The coupling is eQVzz, for the ground level's tabulated quadrupole moment Q of +903 mb (Stone, IAEA, INDC(NDS)-0833, 2021).", "The isomer shift is against EuF₃, from the density at the nucleus by a straight line that is fitted to the measured shifts of 26 sites. It spreads the shifts of Eu(II) about half as widely again as they are measured. For Eu(III) it has held only in oxides and a fluoride. Beside Cl and Br, r²SCAN left that ion partly divalent, and its shift 4 mm/s too low. We haven't compared this nucleus's calculated couplings with measured ones.", "Spin–orbit coupling is left out, which can move the gradients at and beside Eu and Te. In our tests it moved some heavy elements' by next to nothing, and Bi's in Bi₂Se₃ by over half.", "The gradients are those of the magnetic state, whose order, uneven filling of the orbitals or slight distortion can give a site a gradient or an asymmetry that the structure's symmetry forbids.", "In a metal, Eu that is really trivalent or of intermediate valence can come out too nearly divalent, with a shift that is several mm/s too low.", "The remaining notes are on the crystal's structure and ground state.", "r²SCAN can make the volume of a compound of divalent Eu 5% too small.", "r²SCAN can choose the wrong magnetic order in a metal."], "caution": "The crystal's structure or ground state is in some doubt; see the notes after the results.", "values": {"sites": {"Eu": {"isomer_shift_mm_per_s": -11.6, "quadrupole_coupling_mm_per_s": -18.03, "Vzz_1e21_V_per_m2": -14.3, "asymmetry": 0.07, "Vzz_axis": "along c"}}}, "structure": {"cell": {"a": 4.983, "c": 5.33}, "sites": [["Eu", "1a", 0, 0, 0], ["Si", "1d", "1/3", "2/3", 0.5], ["Te", "1f", "2/3", "1/3", 0.5], ["O", "6l", 0.0219, 0.3916, 0.6961]], "relaxed_in": "r²SCAN", "starting_structure": "a calculated one from the Open Quantum Materials Database"}, "ground_state": {"method": "r²SCAN", "program": "dft", "energy_above_hull_meV_per_atom": 100, "magnetic_order": "antiferromagnetic", "kind_of_order_is_decided_in_this_method": false}, "notes_on_the_results": {"notes": ["No hyperfine field is given, since in our tests at Eu and Gd its contact part was 3 to 8 times the whole measured field.", "The remaining notes are on the crystal's structure and ground state.", "Going by its formulas, the lowest mixture of competing phases holds more trivalent Eu than the crystal does. r²SCAN binds that ion too weakly, and so puts the crystal too low against that mixture.", "The magnetic order is undecided, since the lowest states are too close to rank with confidence.", "r²SCAN puts europium's filled 4f states too high, which often closes a gap. In that functional the crystal's electrons nearly fill whole bands, so the real one may well be a semiconductor.", "Spin–orbit coupling takes the ground state's density of states at the Fermi level from 0.39 to 0.67 per eV per atom. So large a change may come from a sharp peak, and is then unreliable."]}, "run_times": {"this_property": ["r²SCAN single point with electric field gradients, 2 runs (18 atoms, spin-polarised): 85 s (400 k-points) and 3.8 min (810 k-points) on 16 vCPUs (Intel Xeon)."]}}